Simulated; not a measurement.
{"formula": "Pd2Au2Zn", "space_group": "I4/mmm", "property": "relaxed structure and formation energy", "method": {"name": "r²SCAN", "program": "dft", "known_error": "On alloys and other crystals with few anions or none in our tests, it missed measured formation enthalpies by 0.05 eV per atom and volumes by 1.5% on average. Its competing phases and elements may have used any of our builds. Put on one zero, their energies agreed within 0.13 meV per atom in nine of ten, but about one magnetic run in fifty ended in another state."}, "notes": ["A learned potential took the relaxation's first steps, and DFT finished it. No distortion of lower symmetry was looked for, except any that an order of spins or orbitals brings, so the crystal may be unstable against one.", "The values with spin–orbit coupling rest on a further run, with no atom moved. All the others leave it out.", "The hull is built from a list of measured and predicted phases of these elements, in the same method. Most of those were relaxed by a learned potential and then loosely by DFT, which in a few left the potential's cell as it was.", "In our tests the cohesive energies of 22 transition metals missed by 0.4 eV per atom on average, and a compound carries its elements' errors in proportion.", "The states at the Fermi level are averaged over about 0.1 eV.", "The formation energy is relative to fcc Pd (ferromagnetic in r²SCAN, unlike the real metal; the moments lower that metal by about 10 meV per Pd atom), fcc Au and hcp Zn.", "Our list of phases has no other structure of this formula, so none was compared."], "values": {"formation_energy_eV_per_atom": -0.326, "energy_above_hull_meV_per_atom": 0, "cohesive_energy_eV_per_atom": 3.63, "band_gap_eV": 0.0, "states_at_fermi_level_per_eV_per_atom": 0.25, "unenhanced_sommerfeld_coefficient_mJ_per_K2_per_mol_of_atoms": 0.59, "density_g_per_cm3": 14.36, "volume_Å3_per_atom": 15.54, "magnetic_order": "none", "formation_energy_with_spin_orbit_eV_per_atom": -0.326, "band_gap_with_spin_orbit_eV": 0.0, "states_at_fermi_level_with_spin_orbit_per_eV_per_atom": 0.26, "dimensions_of_bonding": 3, "is_polar": false, "nearest_neighbours_Å": {"Pd–Zn": 2.59, "Pd–Au": 2.85}, "neighbours": {"Pd": "4 Zn at 2.59 Å, 4 Au at 2.85 Å and 4 Pd at 2.94 Å", "Au": "4 Pd at 2.85 Å and 8 Au (4 at 2.90 and 4 at 2.94 Å) [cuboctahedron]", "Zn": "8 Pd at 2.59 Å and 4 Zn at 2.94 Å [distorted cuboctahedron]"}, "shortest_distances_of_other_pairs_Å": {"Au–Zn": 3.49}, "lowest_mixture_of_other_formulas": [{"formula": "Pd2AuZn", "space_group": "P4/mmm", "share_of_atoms": 0.667, "formation_energy_eV_per_atom": -0.401, "structure_is_from": "Alexandria"}, {"formula": "PdAu5", "space_group": "Cmmm", "share_of_atoms": 0.2, "formation_energy_eV_per_atom": -0.064, "structure_is_from": "Alexandria"}, {"formula": "PdAu2Zn", "space_group": "P4/mmm", "share_of_atoms": 0.133, "formation_energy_eV_per_atom": -0.312, "structure_is_from": "Alexandria"}], "energy_above_that_mixture_meV_per_atom": -5}, "structure": {"cell": {"a": 2.938, "c": 18.009}, "sites": [["Pd", "4e", 0, 0, 0.4141], ["Au", "4e", 0, 0, 0.1939], ["Zn", "2a", 0, 0, 0]], "relaxed_in": "r²SCAN", "before_relaxation": {"source": "a guess, made by putting other elements into another crystal's structure, and relaxing or resizing it with learned potentials", "space_group": "I4/mmm", "cell": {"a": 2.929, "c": 18.24}, "sites": [["Pd", "4e", 0, 0, 0.4142], ["Au", "4e", 0, 0, 0.1937], ["Zn", "2a", 0, 0, 0]]}}, "notes_on_the_results": {"notes": ["The relaxed crystal is itself among the listed phases, one built by analogy with a form of Pd₂Ag₂Zn.", "No lower state came from starting with parallel spins."]}, "run_times": {"relaxation_and_ground_state": ["The learned potential PET-MAD, first guess at the structure, which DFT may not use (5 atoms): 12 s on 4 vCPUs (AMD EPYC).", "r²SCAN single point, 5 runs (5 atoms): from 7 s (400 k-points, light settings) to 27 s (1,152 k-points) on 4 vCPUs (Intel Xeon), summing to 71 s.", "r²SCAN relaxation, 2 runs (5 atoms): 33 s (484 k-points, 7 steps) and 42 s (1,152 k-points, 5 steps) on 4 vCPUs (Intel Xeon).", "r²SCAN single point with band energies (5 atoms, 675 k-points, bands at 292 k-points): 36 s on 4 vCPUs (Intel Xeon).", "r²SCAN single point with density of states (5 atoms, 288 k-points, 2,304-point k-mesh for the density of states): 25 s on 4 vCPUs (Intel Xeon).", "r²SCAN+SOC single point with density of states (5 atoms, 288 k-points, 2,304-point k-mesh for the density of states): 9 s on 16 vCPUs (AMD EPYC).", "Together these used 17 vCPU-minutes."]}}